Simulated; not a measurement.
{"formula": "Nb2C", "space_group": "Pnma", "property": "relaxed structure and ground state", "method": {"name": "B3LYP", "program": "dft", "in_general": "The crystal is relaxed with density functional theory in a plane-wave PAW code, using B3LYP, a hybrid functional that was fitted to molecules, with a fifth of exact exchange, with spin. DFT starts from a learned potential's guess (PET-MAD or PET-OMat) where that lies near the starting structure, and from the starting structure too where the guess goes far. A few collinear magnetic orders are tried wherever a moment survives, and the relaxation keeps the starting symmetry unless such an order lowers it. All this is at 0 K, for perfectly ordered crystals, without zero-point energy, spin–orbit coupling, a Hubbard U or long-range dispersion forces. Here r²SCAN relaxes each crystal first and searches its magnetic orders. B3LYP then relaxes it again on a coarser k-mesh, and its energy is corrected to the usual mesh by the change that r²SCAN shows between the two. In HSE06, where we tested it, that leaves an error of about 2 meV per atom in an insulator, and up to 20 in a metal. Where both functionals give a crystal no moments and a gap of over 0.15 eV, and r²SCAN shows that the coarser mesh displaces its structure, that is corrected in the same way.", "caveats": ["This is the form with its C ordered in Pnma. Other orderings have been reported."]}, "notes": ["B3LYP began from r²SCAN's result, and ran on a coarser k-mesh. Its energy is corrected to the usual mesh by the change that r²SCAN shows between the two, which in a metal leaves it uncertain by 5 to 20 meV per atom."], "structure": {"cell": {"a": 11.04, "b": 3.101, "c": 5}, "sites": [["Nb", "4c", 0.0469, 0.25, 0.2447], ["Nb", "4c", 0.2026, 0.25, 0.7329], ["C", "4c", 0.3756, 0.25, 0.4888]], "relaxed_in": "B3LYP", "starting_structure": "a calculated one from the Materials Project", "before_relaxation": {"space_group": "Pnma", "cell": {"a": 11.036, "b": 3.106, "c": 4.992}, "sites": [["Nb", "4c", 0.0463, 0.25, 0.2464], ["Nb", "4c", 0.203, 0.25, 0.7335], ["C", "4c", 0.3755, 0.25, 0.4896]]}}, "values": {"volume_Å3_per_atom": 14.26, "density_g_per_cm3": 7.68, "formation_energy_eV_per_atom": -0.595, "band_gap_eV": 0.0, "magnetic_order": "none"}, "notes_on_the_results": {"notes": ["Relaxed Nb₂C: space group Pnma, 12 atoms in the primitive cell, 14.26 Å³ per atom, 7.68 g/cm³", "Neighbours: Nb1 has 3 C (2 at 2.18 and 1 at 2.22 Å) and 12 Nb at 2.99 to 3.17 Å. Nb2 has 3 C (2 at 2.19 and 1 at 2.27 Å) and 12 Nb at 2.99 to 3.17 Å. C has 6 Nb at 2.18 to 2.27 Å [CNb₆ octahedron].", "Formation energy: −0.595 eV per atom, from bcc Nb (space group Im-3m) and graphite (space group P6_3/mmc).", "Magnetism: no moments. No lower state with moments came from a search in r²SCAN, or from a start with high spins in B3LYP.", "r²SCAN had relaxed the crystal to 14.07 Å³ per atom.", "Band gap (B3LYP): none, so it is a metal."]}, "run_times": {"this_calculation": ["r²SCAN single point, 7 runs (12 atoms): from 9 s (216 k-points, light settings) to 33 s (504 k-points) on 4 vCPUs, summing to 1.9 min.", "r²SCAN relaxation (12 atoms, 240 k-points, 5 steps): 8 s on 16 vCPUs (AMD EPYC).", "B3LYP single point, 3 runs (12 atoms, 80 k-points): from 94 s (spin-polarised) to 2.3 min on 16 vCPUs, summing to 5.5 min.", "B3LYP relaxation (12 atoms, 80 k-points, 6 steps): 7.4 min on 16 vCPUs (AMD EPYC).", "Together these used 3.6 vCPU-hours."]}}